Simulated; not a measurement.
{"formula": "Rb2Zn3O4", "space_group": "C2/c", "property": "relaxed structure and formation energy", "method": {"name": "r²SCAN", "program": "dft", "known_error": "On oxides and halides in our tests, it missed measured formation enthalpies by 0.07 eV per atom and volumes by 1% on average. Its competing phases and elements may have used any of our builds. Put on one zero, their energies agreed within 0.13 meV per atom in nine of ten, but about one magnetic run in fifty ended in another state."}, "notes": ["A learned potential took the relaxation's first steps, and DFT finished it. No distortion of lower symmetry was looked for, except any that an order of spins or orbitals brings, so the crystal may be unstable against one.", "The hull is built from a list of measured and predicted phases of these elements, in the same method. Most of those were relaxed by a learned potential and then loosely by DFT, which in a few left the potential's cell as it was.", "A label such as Zn1 counts that element's sites, in the structure's order.", "The formation energy is relative to bcc Rb, hcp Zn and O₂ molecules.", "Our list of phases has no other structure of this formula, so none was compared.", "The gap of an oxide of Zn, Cd, In or tetravalent Sn in r²SCAN is often half the real one."], "structure": {"cell": {"a": 15.214, "b": 6.491, "c": 5.735, "beta": 101.25}, "sites": [["Rb", "8f", 0.1156, 0.1334, 0.5005], ["Zn", "4e", 0, 0.5162, 0.25], ["Zn", "8f", 0.1948, 0.3855, 0.0888], ["O", "8f", 0.0644, 0.3427, 0.0406], ["O", "8f", 0.2409, 0.3799, 0.7894]], "relaxed_in": "r²SCAN", "before_relaxation": {"source": "a calculated one from the Materials Project", "space_group": "C2/c", "cell": {"a": 15.221, "b": 6.49, "c": 5.755, "beta": 101.48}, "sites": [["Rb", "8f", 0.1156, 0.1322, 0.4975], ["Zn", "4e", 0, 0.5172, 0.25], ["Zn", "8f", 0.1944, 0.3849, 0.0886], ["O", "8f", 0.0638, 0.3411, 0.0412], ["O", "8f", 0.2403, 0.38, 0.7892]]}}, "values": {"formation_energy_eV_per_atom": -1.559, "energy_above_hull_meV_per_atom": 0, "cohesive_energy_eV_per_atom": 3.48, "band_gap_eV": 2.03, "gap_is_direct": true, "least_direct_gap_eV": 2.03, "density_g_per_cm3": 5.15, "volume_Å3_per_atom": 15.43, "magnetic_order": "none", "dimensions_of_bonding": 3, "is_polar": false, "nearest_neighbours_Å": {"Zn–O": 1.95, "Rb–O": 2.78}, "neighbours": {"Rb": "6 O at 2.78 to 3.21 Å and 5 Zn at 3.22 to 3.36 Å [2 more O at 3.51 to 3.60 Å]", "Zn1": "4 O (2 at 1.98 and 2 at 2.03 Å) [ZnO₄, with angles of 89, 113, 122 and 125°]", "Zn2": "4 O at 1.95 to 2.04 Å [ZnO₄ tetrahedron, angles 93 to 115°]", "O1": "3 Zn (1 at 1.97, 1 at 1.98 and 1 at 2.03 Å) and 3 Rb (1 at 2.93, 1 at 3.02 and 1 at 3.21 Å)", "O2": "3 Zn (1 at 1.95, 1 at 1.98 and 1 at 2.04 Å) and 3 Rb (1 at 2.78, 1 at 2.81 and 1 at 2.99 Å)"}, "shortest_distances_of_other_pairs_Å": {"Zn–Zn": 2.76, "Rb–Rb": 3.35}, "lowest_mixture_of_other_formulas": [{"formula": "Rb2Zn2O3", "space_group": "C2/m", "share_of_atoms": 0.778, "formation_energy_eV_per_atom": -1.5, "structure_is_from": "Alexandria"}, {"formula": "ZnO", "space_group": "P6_3mc", "share_of_atoms": 0.222, "formation_energy_eV_per_atom": -1.636, "structure_is_from": "the Materials Project"}], "energy_above_that_mixture_meV_per_atom": -28}, "notes_on_the_results": {"notes": ["Through its 4 O, Zn1 shares edges with 2 Zn, and corners with 4 Zn (Zn–O–Zn 112 to 115°). Through its 4 O, Zn2 shares an edge with 1 Zn, and corners with 6 Zn (Zn–O–Zn 110 to 163°). That count leaves out Rb.", "The relaxed crystal is itself among the listed phases, one from the Materials Project, and the Materials Project or the COD lists a sample in its space group.", "No moments survive from a start with parallel spins.", "The band gap is direct, at Γ."]}, "run_times": {"relaxation_and_ground_state": ["r²SCAN single point (18 atoms, 48 k-points, spin-polarised): 22 s on 4 vCPUs (AMD EPYC).", "r²SCAN single point (18 atoms, 144 k-points): 8 s on 16 vCPUs (AMD EPYC).", "r²SCAN relaxation (18 atoms, 48 k-points, 5 steps): 13 s on 16 vCPUs (Intel Xeon).", "r²SCAN single point with band energies (18 atoms, 48 k-points, bands at 93 k-points): 13 s on 16 vCPUs (AMD EPYC).", "r²SCAN single point with band energies (18 atoms, 48 k-points, bands at 5 k-points): 13 s on 4 vCPUs (AMD EPYC).", "Together these used 11 vCPU-minutes."]}}